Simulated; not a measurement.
{"title": "Dissociative adsorption, on Ru(0001), with a quarter layer of O in hcp hollows (2×2): H₂ dissociates at a bond to H", "sort": "dissociative adsorption", "process": "Steps of this sort occur in chemical vapour and atomic layer deposition. These molecules and this surface are one of many combinations that were calculated for comparison, and need not be a working process.", "equation": "H₂ → H* + H*", "notation": "A star marks what is bound to the surface.", "surface": "Ru(0001), with a quarter layer of O in hcp hollows (2×2)", "molecules": ["H₂, hydrogen"], "series": [{"series": "on several surfaces: H₂ dissociates at a bond to H", "what_changes": "the surface", "here": "Ru(0001), with a quarter layer of O in hcp hollows (2×2)"}, {"series": "on Ru(0001), with a quarter layer of O in hcp hollows (2×2): HY dissociates at a bond to H", "what_changes": "the molecule HY", "here": "H₂"}], "method": {"slab": "The slab was cut from the bulk crystal, with 4 atomic layers. The lowest 2 are held at the bulk's places. The cell has r²SCAN+rVV10's own lattice constants. For this record DFT relaxed all but the 32 held atoms of the slab's 68 (Ru₆₄O₄), in a periodic cell of 10.79 by 10.79 Å at 120° (1.01 nm²) that is 25 Å high.", "dft": "Plane-wave PAW DFT in our DFT code, with a cutoff of 540 eV (around which the plane waves fade out), a 3×3 mesh of k-points shifted from Γ by 0.5 and 0.5 of a step, Gaussian smearing of 0.2 eV and a dipole correction. Each gas is one molecule in a box, at the same cutoff. Structures were converged on r²SCAN+rVV10's own forces, to 0.03 eV/Å unless a doubt says otherwise, by our optimiser, in which a learned potential only chooses the next point. Each energy is then a single point with a search for lower electronic states, magnetic ones included. The values in rev-vdW-DF2 and RPBE are such single points on r²SCAN+rVV10's structures, and not those methods' own minima or saddles. RPBE has no dispersion term, so can put a state that dispersion binds, as it does a large adsorbed molecule, far too high.", "search": "Paths were searched with the potential PET-MAD (PET-MAD-S 1.6, learned from r²SCAN without spin), with D3(BJ) added. From 8 choices of reacting atoms it relaxed 207 poses with the bonds half made, tried to climb from 22 of them to saddles, and drove the bonds from 20 other starts, and found 26 paths, repeats included. The choices were of these sorts: with the molecule's H brought to an O atom bonded to three Ru, and its H to a Ru atom bonded to nine Ru; with the molecule's H brought to an O atom bonded to three Ru, and its H to a Ru atom bonded to one O and nine Ru; over one Ru atom; with the molecule's H brought to a Ru atom bonded to one O and nine Ru, and its H to a Ru atom bonded to nine Ru; with the molecule's H brought to a Ru atom bonded to nine Ru, and its H to a Ru atom bonded to one O and nine Ru; with the molecule's H brought to a Ru atom bonded to one O and nine Ru, and its H to a Ru atom bonded to one O and nine Ru. A second learned potential made 144 further searches for saddles and relaxed 200 poses of the adsorbed gas. 8 of the lowest paths were then tried in DFT. The record gives one that runs downhill from the gas if there is one, and otherwise the lowest, preferring those without side reactions. Each saddle has a negative curvature in DFT, and was followed down on both sides. A lower path, or another reaction altogether, may exist. Any barrier between the gas and the path's start wasn't searched for in DFT.", "zero_point_terms": "They are harmonic, from the vibrations of 4 atoms at and around the reacting bonds, with all the others held. Each is for r²SCAN+rVV10's own states, and needn't suit a method whose value is between others.", "warnings": "The optimiser's points go through the program's interface for dynamics, which can warn of a trajectory's energy whenever the search jumps to an unrelated structure. A real change of electronic state at a given structure shows against its single point, and is then listed as a doubt."}, "known_errors": ["This sort of step missed our check against measurements. Against 10 barriers from the gas to the dissociation of H₂, CH₄ and NH₃ on elemental metals, derived from experiments, r²SCAN+rVV10 was off by 0.34 eV on average (55% of their mean size), and too low in 9. Of 24 differences over 0.3 eV between those cases, r²SCAN+rVV10 had the right sign in 24, and was off by 0.26 eV (35%) on average. Most of the references are for a rigid face, where ours relaxes. That of H₂ on Ru is on the way in from the gas, where ours is a later saddle. No precursor was checked.", "In 97 random steps of this kind, searched with one potential, a second search with twice the tries found a path more than 0.1 eV lower, or one with no barrier, in 16, where barriers averaged 0.9 eV. Three slower ones hadn't ended, and neither search can find a mechanism that wasn't among its routes.", "On our structures, mostly of non-metals, VASP's single points repeated 133 of r²SCAN+rVV10's barriers to 0.008 eV on average (1% of their mean size), and 159 reaction energies to 0.012 eV (1%). A finer k-mesh moved such values by under 0.01 eV on average (under 1%), and by 0.17 eV at most.", "Energies are electronic ones, extrapolated to no smearing, with no zero-point, thermal or entropy terms and no spin–orbit coupling. They hold for this slab and coverage, and the slab's size wasn't varied for this case."], "reacting_bonds": {"site_and_mechanism": "with the molecule's H brought to a Ru atom bonded to one O and nine Ru, and its H to a Ru atom bonded to nine Ru", "bonds_to_break": ["H70–H69"], "pairs_that_the_search_drew_together": ["H70–Ru52", "H69–Ru64"]}, "outcome": "One saddle was found on the path.", "values": [{"quantity": "barrier", "definition": "The energy of the saddle less that of the path's start.", "eV": {"r²SCAN+rVV10": 0.09, "rev-vdW-DF2": 0.1, "RPBE": 0.12}, "agreement": "The slab's 2 methods with dispersion span 0.01 eV.", "zero_point_term_to_add_eV": {"r²SCAN+rVV10": -0.08}}, {"quantity": "saddle's energy from the gas", "definition": "The energy of the saddle less that of the reactants apart. It's negative where the saddle lies below the gas's level.", "eV": {"r²SCAN+rVV10": -0.61, "rev-vdW-DF2": -0.44, "RPBE": -0.13}, "agreement": "The slab's 2 methods with dispersion agree on the sign, and span 0.17 eV, or 28% of r²SCAN+rVV10's value. RPBE, without dispersion, has the same sign as r²SCAN+rVV10.", "zero_point_term_to_add_eV": {"r²SCAN+rVV10": 0.03}}, {"quantity": "reverse barrier", "definition": "The energy of the saddle less that of the path's end.", "eV": {"r²SCAN+rVV10": 0.12, "rev-vdW-DF2": 0.12, "RPBE": 0.09}, "agreement": "The slab's 2 methods with dispersion span 0.00 eV, or 0% of r²SCAN+rVV10's value.", "zero_point_term_to_add_eV": {"r²SCAN+rVV10": -0.04}}, {"quantity": "adsorption energy", "definition": "The energy of the path's start less that of the reactants apart. It's negative where the gas binds, before it reacts. Only places near the reacting sites were searched.", "eV": {"r²SCAN+rVV10": -0.7, "rev-vdW-DF2": -0.54, "RPBE": -0.25}, "agreement": "The slab's 2 methods with dispersion agree on the sign, and span 0.16 eV, or 23% of r²SCAN+rVV10's value. RPBE, without dispersion, has the same sign as r²SCAN+rVV10.", "zero_point_term_to_add_eV": {"r²SCAN+rVV10": 0.11}}, {"quantity": "reaction energy", "definition": "The energy of the path's end less that of the reactants apart. It's negative where the step releases energy. The product is the minimum in which this path ends, and may not be the lowest.", "eV": {"r²SCAN+rVV10": -0.73, "rev-vdW-DF2": -0.56, "RPBE": -0.23}, "agreement": "The slab's 2 methods with dispersion agree on the sign, and span 0.17 eV, or 23% of r²SCAN+rVV10's value. RPBE, without dispersion, has the same sign as r²SCAN+rVV10.", "zero_point_term_to_add_eV": {"r²SCAN+rVV10": 0.07}}, {"quantity": "reaction energy to the lowest product found", "definition": "The same equation's energy, to the lowest product of a separate search over sites and conformers, which a learned potential proposed and DFT relaxed. No path to that product was calculated. This case's series take this value. Its route or site, before it relaxed: with the molecule's H brought to a Ru atom bonded to nine Ru, and its H to a Ru atom bonded to one O and nine Ru. In it H69 is bonded to Ru64, Ru49 and Ru52; H70 is bonded to Ru64, Ru59 and Ru63.", "eV": {"r²SCAN+rVV10": -0.87, "rev-vdW-DF2": -0.69, "RPBE": -0.37}, "agreement": "The slab's 2 methods with dispersion agree on the sign, and span 0.18 eV, or 21% of r²SCAN+rVV10's value. RPBE, without dispersion, has the same sign as r²SCAN+rVV10."}], "rate_constants": {"about": "log₁₀ of rates in s⁻¹ over one saddle at one site, by harmonic transition-state theory. Each takes its method's energies, and r²SCAN+rVV10's quantum vibrations of the atoms that the zero-point terms cover, with those under 50 cm⁻¹ raised to that. The spread is that of the methods with dispersion. It isn't the whole error, since tunnelling, other paths, anharmonic motion and the other atoms' entropy are left out. None is given where a barrier is too low for the theory, or from a molecule that the method binds by under 3kT. They haven't been checked against measurements, and aren't rates of growth or etching.", "tables": [{"of": "Backwards from the path's end over the saddle.", "rates": [{"celsius": 100, "log10_per_second": {"r²SCAN+rVV10": 11.8, "rev-vdW-DF2": 11.8, "RPBE": null}, "spread_in_decades": 0.0}]}]}, "states": {"about": "All of these are r²SCAN+rVV10's, unless a key names another method. An atom's number is its place in the cell, and a bonded neighbour is any atom within about 1.3 times the sum of the covalent radii, which at a saddle can be a mere contact. Energies count from the surface before the step, with any arriving gas far away. An imaginary wavenumber is from DFT's curvature along a direction that the optimiser's model gave, so its size is a lower limit. Stiff vibrations are the harmonic ones above 1300 cm⁻¹, of the atoms around the reacting bonds alone. Where a molecule has no bound empty level, its LUMO is a state of its box. A d band's centre is taken from 10 eV below the Fermi level to 5 eV above. The dipole is the whole cell's, and is positive where its positive end is on top.", "in_order": [{"state": "the surface before the step", "is": "a minimum", "bonded_neighbours_Å": {"Ru52": "O66 2.00, 9 Ru at 2.54 to 2.86", "Ru64": "9 Ru at 2.55 to 2.70"}, "bader_charges_e": {"Ru52": 0.24, "Ru64": -0.01}, "work_function_eV": 5.29, "d_band_centres_from_the_fermi_level_eV": {"Ru52": -1.88, "Ru64": -1.7}, "dipole_e_Å": -0.09}, {"state": "the arriving gas", "is": "a molecule of H₂", "lengths_Å": {"H70–H69": 0.74}, "stiff_vibrations_per_cm": [4432], "bonded_neighbours_Å": {"H69": "H70 0.74", "H70": "H69 0.74"}, "bader_charges_e": {"H69": 0.0, "H70": 0.0}, "homo_lumo_gap_eV": {"r²SCAN+rVV10": 10.91}}, {"state": "the path's start", "is": "a minimum", "energy_eV": -0.7, "lengths_Å": {"H70–H69": 0.88, "H70–Ru52": 2.79, "H69–Ru64": 1.75}, "stiff_vibrations_per_cm": [1694, 2633], "bonded_neighbours_Å": {"Ru52": "O66 2.00, 9 Ru at 2.54 to 2.87", "Ru64": "H70 1.75, H69 1.75, 9 Ru at 2.60 to 2.72", "H69": "H70 0.88, Ru64 1.75", "H70": "H69 0.88, Ru64 1.75"}, "bader_charges_e": {"Ru52": 0.25, "Ru64": 0.02, "H69": -0.02, "H70": 0.0, "sum over the atoms from the gas": -0.02}, "work_function_eV": 5.13, "dipole_e_Å": 0.0, "other_bonds_since_the_reactants": "Ru64–H70 formed"}, {"state": "the saddle", "is": "a saddle", "energy_eV": -0.61, "lengths_Å": {"H70–H69": 1.23, "H70–Ru52": 2.32, "H69–Ru64": 1.64}, "imaginary_wavenumber_per_cm": 754, "stiff_vibrations_per_cm": [1792, 1958], "bonded_neighbours_Å": {"Ru52": "O66 2.00, 9 Ru at 2.54 to 2.87", "Ru64": "H69 1.64, H70 1.66, 9 Ru at 2.59 to 2.74", "H69": "Ru64 1.64", "H70": "Ru64 1.66"}, "bader_charges_e": {"Ru52": 0.28, "Ru64": 0.04, "H69": -0.08, "H70": -0.07, "sum over the atoms from the gas": -0.15}, "work_function_eV": 5.25, "dipole_e_Å": -0.07}, {"state": "the path's end", "is": "a minimum", "energy_eV": -0.73, "lengths_Å": {"H70–H69": 1.94, "H70–Ru52": 1.95, "H69–Ru64": 1.62}, "stiff_vibrations_per_cm": [1320, 1953], "bonded_neighbours_Å": {"Ru52": "H70 1.95, O66 2.01, 9 Ru at 2.55 to 2.86", "Ru64": "H69 1.62, H70 1.76, 9 Ru at 2.57 to 2.76", "H69": "Ru64 1.62", "H70": "Ru64 1.76, Ru49 1.94, Ru52 1.95"}, "bader_charges_e": {"Ru52": 0.3, "Ru64": 0.1, "H69": -0.14, "H70": -0.19, "sum over the atoms from the gas": -0.33}, "work_function_eV": 5.36, "dipole_e_Å": -0.13, "other_bonds_since_the_reactants": "Ru49–H70 and Ru64–H70 formed"}]}, "structures": {"about": "Positions in Å of the reacting groups and the atoms that hold them, with the vacuum along +z. The slab is periodic in its plane, so two bonded atoms may be printed a cell apart. The minima and saddles are r²SCAN+rVV10's.", "the path's start": "Ru49 -3.97 10.09 12.37; Ru52 -2.69 7.88 12.37; Ru64 -5.41 7.78 12.33; H69 -5.66 7.57 14.06; H70 -4.95 8.08 14.00", "the saddle": "Ru49 -3.97 10.10 12.38; Ru52 -2.68 7.87 12.38; Ru64 -5.42 7.78 12.32; H69 -5.60 7.65 13.95; H70 -4.57 8.27 13.67", "the path's end": "Ru49 -3.97 10.10 12.39; Ru52 -2.68 7.86 12.39; Ru64 -5.44 7.76 12.32; H69 -5.84 7.49 13.86; H70 -4.23 8.46 13.39"}, "run_times": ["search for the step's paths with the learned potential PET-MAD and D3(BJ) (70 atoms): 1,398 s on 16 vCPUs (AMD EPYC).", "first guesses at the step's saddles with the learned potential PET-MAD and D3(BJ) (70 atoms): 178 s on 16 vCPUs (AMD EPYC).", "searches for saddles and their ends with a learned potential, and not DFT, 3 runs (70 atoms): 5 to 79 s each on one shared H100.", "turning groups about their bonds, with no energies: 2 s on 4 vCPUs (AMD EPYC).", "relaxations with a learned potential, and not DFT, 2 runs (70 atoms): 16 to 36 s each on one shared H100.", "checks of the proposed structures with the learned potential PET-MAD and D3(BJ), 2 runs (70 atoms): 29 to 61 s each on 8 vCPUs (AMD EPYC, Intel Xeon).", "r²SCAN+rVV10 relaxation in our DFT code, with the learned potential PET-MAD choosing the steps, 8 runs (68 to 70 atoms): 126 to 307 s each on 16 vCPUs (AMD EPYC, Intel Xeon).", "r²SCAN+rVV10 single point in our DFT code, with a search for lower electronic states, 11 runs (68 to 70 atoms): 771 to 3,398 s each on 16 vCPUs (AMD EPYC, Intel Xeon).", "r²SCAN+rVV10 relaxation of a molecule in our DFT code, with the learned potential PET-MAD choosing the steps (2 atoms): 12 s on 8 vCPUs (AMD EPYC).", "r²SCAN+rVV10 single point of a molecule in our DFT code, with a search for lower electronic states (2 atoms): 14 s on 8 vCPUs (AMD EPYC).", "r²SCAN+rVV10 search for saddles and their ends in our DFT code, with the learned potential PET-MAD choosing the steps (70 atoms): 3,448 s on 16 vCPUs (Intel Xeon).", "search for the lowest product with the learned potential PET-MAD and D3(BJ) (70 atoms): 243 s on 16 vCPUs (AMD EPYC).", "rev-vdW-DF2 single point in our DFT code, with a search for lower electronic states, 2 runs (68 to 70 atoms): 278 to 589 s each on 16 vCPUs (AMD EPYC, Intel Xeon).", "RPBE single point in our DFT code, with a search for lower electronic states, 2 runs (68 to 70 atoms): 240 to 308 s each on 16 vCPUs (AMD EPYC).", "rev-vdW-DF2 single point of a molecule in our DFT code, with a search for lower electronic states (2 atoms): 13 s on 8 vCPUs (AMD EPYC).", "RPBE single point of a molecule in our DFT code, with a search for lower electronic states (2 atoms): 9 s on 8 vCPUs (AMD EPYC).", "rev-vdW-DF2 single points on 3 structures in our DFT code, with a search for lower electronic states (70 atoms): 1,897 s on 16 vCPUs (Intel Xeon).", "RPBE single points on 3 structures in our DFT code, with a search for lower electronic states (70 atoms): 1,048 s on 16 vCPUs (Intel Xeon).", "r²SCAN+rVV10 force constants by finite differences in our DFT code, 4 runs (68 to 70 atoms): 472 to 1,144 s each on 16 vCPUs (AMD EPYC, Intel Xeon).", "r²SCAN+rVV10 force constants by finite differences in our DFT code (2 atoms): 28 s on 8 vCPUs (AMD EPYC)."]}